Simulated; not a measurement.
{"formula": "ZnMo8O10", "space_group": "I4_1", "property": "refractive index and optical absorption", "method": {"name": "r²SCAN+U by independent particles, moved to HSE06's gap, without excitons, local fields, phonons or spin–orbit coupling", "program": "our DFT code", "known_error": "We have no test on magnets, and in our tests on 54 other crystals with direct gaps over 1.2 eV, it missed the refractive index measured below the gap by 3% on average."}, "notes": ["In a magnet one shift for all transitions is crude, and those within an ion's own shell, which colour many such crystals, are missing.", "The onsets share the error of HSE06's gap. In our one test on a magnet of a 4d or 5d metal HSE06's gap was about 2 eV wider than the measured one, and in 44 magnetic insulators of 3d metals it missed by 0.7 eV on average.", "The remaining notes are on the crystal's structure and ground state.", "In r²SCAN+U, our DFT code puts Mo₂O₃, of which our lists have no measured sample, 0.2 eV per Mo below a mixture of Mo and MoO₂, with the metal at its fitted energy. VASP, whose U acts on other orbitals, puts it 0.1 eV above. So the energy of a reaction in which trivalent Mo changes its valence is unsure by a few tenths of an eV per Mo, which can bear on the energy above the hull.", "The gap in r²SCAN+U may be too narrow, but a U on Mo or W can also open a gap in a crystal that is really a metal.", "r²SCAN+U can choose the wrong magnetic order, or give one to a crystal that really has none.", "With a U, an order of the d orbitals can distort a crystal far more than it really does."], "caution": "Some of these results are doubtful; see the notes after them.", "values": {"refractive_index_at_long_wavelengths": 3.3, "electronic_permittivity": 10.9, "refractive_index_at_589_nm": 3.51, "refractive_index_at_589_nm_by_polarisation": {"across c": 3.41, "along c": 3.74}, "birefringence_at_long_wavelengths": 0.126, "birefringence_at_589_nm": 0.333, "abbe_number": null, "onset_of_direct_absorption_at_1_per_μm_eV": 0.86, "onset_above_band_gap_eV": 0.17, "onset_of_direct_absorption_at_10_per_μm_eV": 1.63, "direct_absorption_at_589_nm_per_μm": 21, "efficiency_of_an_ideal_solar_cell_0.5_μm_thick_by_direct_absorption_percent": 19.3}, "structure": {"cell": {"a": 6.172, "c": 24.722}, "sites": [["Zn", "4a", 0, 0, 0], ["Mo", "8b", 0.0007, 0.2418, 0.7011], ["Mo", "8b", 0.0014, 0.7441, 0.5466], ["Mo", "8b", 0.0043, 0.2513, 0.3783], ["Mo", "8b", 0.0069, 0.7519, 0.8729], ["O", "8b", 0.0002, 0.77, 0.4625], ["O", "8b", 0.0012, 0.7423, 0.9561], ["O", "8b", 0.0011, 0.7499, 0.1272], ["O", "8b", 0.0032, 0.7614, 0.2941], ["O", "8b", 0.0054, 0.2734, 0.7882]], "relaxed_in": "r²SCAN+U (U = 2.7 eV on Mo)", "starting_structure": "a calculated one from the Open Quantum Materials Database"}, "ground_state": {"method": "r²SCAN+U", "program": "our DFT code", "energy_above_hull_meV_per_atom": 292, "magnetic_order": "antiferromagnetic", "kind_of_order_is_decided_in_this_method": false}, "notes_on_the_results": {"notes": ["Every transition is moved down by 0.41 eV, which makes the least direct gap 0.85 eV, as in HSE06. The band gap in HSE06 is 0.69 eV, and without phonons nothing is absorbed between the two.", "The transition across r²SCAN+U's least direct gap is weak: its Kane energy 2|p|²/m is 0.08 eV, as a mean over polarisations (0.13 across c and 0.00 along c). Several states lie at each end, and the Kane energy is summed over those at one end. The first transition at that point whose mean Kane energy is 1 eV or more lies 1.31 eV higher.", "Some polarisation reaches 1 per μm at 0.85 eV, and at 1.04 eV all of them do, a spread of 0.19 eV. By axis, it is first reached at 0.85 eV across c and 1.04 eV along c.", "Up to 8 eV, the mean ε₂, smoothed by 0.1 eV, has a peak of 10 at 3.3 eV.", "Light of 589 nm lies above the direct gap, so the index there is the real part of a complex one, which we haven't tested and which can change fast with the wavelength. The mean index doesn't rise from 656 nm to 486, where it is 3.59 and 3.33, so it has no Abbe number.", "Sunlight (AM1.5G) offers 60.8 mA/cm² above the band gap of 0.69 eV, of which a film 500 nm thick on a mirror, with no reflection at its front, absorbs 50.8 by direct transitions. With only the radiative loss of a perfect absorber with that gap, a film's efficiency would be 19.3%.", "HSE06 can hold up moments and open a false gap in a compound of a 4d or 5d metal that is really a metal, as many ruthenates and molybdates are.", "The remaining notes are on the crystal's structure and ground state.", "The crystal's structure is within 0.1 Å of space group I4_1md.", "The crystal's relaxation began in space group I4_1md with 38 atoms in the primitive cell, and didn't keep that symmetry.", "Another structure of this formula, one from the Materials Project in space group Fddd, which starts out like the crystal and relaxes to a lower minimum that is 4% larger in volume, lies 12 meV per atom below the crystal.", "The lowest calculated mixture of competing phases rests on the fitted energy of Mo, with which that metal's compounds are usually off by 0.1 eV for each of its atoms, and seldom by over 0.3. Alloys and other metal-rich compounds of Mo are left out in r²SCAN+U, and one of them might lower the mixture.", "A U works against bonds between atoms of Mo or W, and favours moments in their place. In this crystal, atoms of Mo or W have moments, and their polyhedra share edges or faces. Not all such neighbours really bond. But if these do, their moments, their couplings and the gap may be false, and a form with shorter bonds may be more stable. An oxide may also seem much more stable than it is: of 36 with such moments, the U lowered the energy above the hull in 28, and by over 100 meV per atom in 11."]}, "run_times": {"this_property": ["Our DFT code, HSE06 single point with band energies, 2 runs (76 atoms, 9 k-points, bands at 2 k-points, spin-polarised): 4.4 to 4.7 min each on 32 vCPUs (Intel Xeon).", "Our DFT code, PBEsol+U single point, 2 runs (76 atoms, 9 k-points, spin-polarised): 20 to 31 s each on 16 vCPUs (Intel Xeon).", "Our DFT code, PBEsol+U search for the lowest filling of the orbitals (76 atoms, 9 k-points, spin-polarised, light settings): 11 min on 16 vCPUs (Intel Xeon).", "Our DFT code, r²SCAN+U single point with independent-particle optics (76 atoms, 36 k-points, 737 bands, k·p interpolation between the k-points, spin-polarised): 5.8 min on 16 vCPUs (AMD EPYC).", "Our DFT code, r²SCAN+U single point with independent-particle optics (76 atoms, 36 k-points, 1 k-point for the optics, 254 empty bands, spin-polarised): 15 min on 16 vCPUs (Intel Xeon).", "Together these used 13 vCPU-hours."]}}